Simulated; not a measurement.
{"step": "CH2CH(CH)O* + O* → CH2CH(C)O* + OH*", "face": "Rh(211)", "about": "Part of a network of reactions for the thermal atomic layer deposition of Rh on itself. The slab was cut from the crystal at rev-vdW-DF2's lattice (a = 3.811 Å), and is 8.4 Å thick, with its lowest 50% of atoms held. It has (111) terraces three atoms wide, between (100) steps. In rev-vdW-DF2's tests of this slab with Cl, CO and an adatom, a finer k-mesh than the energies' moved an energy of adsorption by up to 0.02 eV (1.3%), a wider cell (where the site was the same) by 0.006 eV (0.4%), and more held layers by 0.03 eV (1.7%), where the percentages are of those energies' mean size. The clean slab has no moment in rev-vdW-DF2, but r²SCAN+rVV10 has a magnetic state that is 2 meV an atom lower, which isn't used.", "method": "Plane-wave PAW DFT in our DFT code. rev-vdW-DF2 made the structures and vibrations, from starts that learned potentials proposed, and r²SCAN+rVV10, optB88-vdW and RPBE are single points on those structures. optB88-vdW is close kin to rev-vdW-DF2, so their agreement shows little, and RPBE has no dispersion, so it binds large fragments too weakly. A star marks what is adsorbed. Each fragment is alone in its cell on a clean face, where a film that grows is crowded and rough. Energies are electronic, with no zero-point energy unless they say so. The slab is Rh72, with its lowest 36 atoms held, in a cell of 1.07 nm² by 25 Å, with a dipole correction. Its k-mesh is 2×2 shifted for structures and 3×3 for energies, which are extrapolated from a Gaussian smearing of 0.2 eV. Each energy had a search for lower electronic states. rev-vdW-DF2's also tested for a magnet, and the other methods have spin only where it found one. Wavenumbers are with the slab held still, so by the reduced mass the stretch of a bond to one of its atoms is too low, by up to about half where that atom is much the lighter. Reactants and products are each at their lowest found, and apart, from runs that aren't among those timed here. Atoms count as bonded within 1.22 times the sum of their covalent radii plus 0.1 Å, and hollows of different stacking aren't told apart.", "search": "The learned potential PET-MAD began 18 scans and 40 guesses with the bonds half made, and refined the lowest, which it also tried at 24 other places. Another learned potential climbed from 32 copies of the lowest tops. DFT tried 2 of the lowest paths, and a lower one may exist. Moves between sites and conformers are taken to be faster than the step. One calculator jumped between all these structures, which is the likely cause of any warning on its trajectory's energy.", "known_errors": ["Against 15 barriers of small molecules on Ru, Rh, Ir and NiAl, derived from measurements (three are those of functionals that match molecular beams, one of them RPBE), the mean absolute error was 0.41 eV (46% of the mean size) in rev-vdW-DF2, 0.50 (55%) in r²SCAN+rVV10, 0.35 (39%) in optB88-vdW and 0.16 (18%) in RPBE. On average rev-vdW-DF2 put the 7 from the gas 0.56 eV (77%) too low, the 5 splittings on the surface 0.29 eV (31%) too low and the 3 recombinations 0.28 eV (22%) too high. In rev-vdW-DF2, 29 differences between them of over 0.2 eV (0.87 on average) were 58% off, and 86% had the right sign. So rev-vdW-DF2 missed our pass mark (0.2 eV and 25%, with differences under 50% off and 85% right in sign). RPBE met it. Trends between faces are barely tested. No measured case had a halogen, a precursor or a large ligand, or was on Mo or a silicide.", "A random 162 steps were searched again on PET-MAD alone, about three times as hard and from another seed. In rev-vdW-DF2 its top was over 0.1 eV lower (about 14% of a typical barrier) in 24, and that much higher in 11. Only 10 of the lower ones were converged saddles that lead to the products, and those were at most 0.5 eV lower.", "As a test of the program alone, VASP made r²SCAN+rVV10 single points on the same structures for 1099 steps of smaller fragments without spin. Its barriers differed from our DFT code's by a mean 0.004 eV (0.6% of their mean size), and by at most 0.03."], "outcome": "The top is a saddle that was converged on DFT's forces, with a negative curvature along its mode. DFT relaxations from its two sides gave the structures before and after it. Those could stop at 0.05 eV/Å, so either may be a shelf and no true minimum.", "top_above_the_reactants_eV": {"rev-vdW-DF2": 1.31, "r²SCAN+rVV10": 1.33, "optB88-vdW": 1.38, "RPBE": 1.52, "range": "0.21 eV, 15% of their mean size (0.07 eV without RPBE)"}, "reaction_energy_eV": {"rev-vdW-DF2": -0.56, "r²SCAN+rVV10": -0.58, "optB88-vdW": -0.5, "RPBE": -0.75, "range": "0.25 eV, 42% of their mean size (0.08 eV without RPBE)", "signs": "agree"}, "rates": {"about": "By transition-state theory, at kT/h over the highest in free energy of the top and the two sides, with no tunnelling, diffusion or count of equivalent paths. Where two fragments meet, a constant is per site, and is to be multiplied by both coverages. The adsorbate's atoms vibrate harmonically on a rigid slab, with imaginary modes and those under 50 cm⁻¹ raised to that, which understates the entropy of what is loosely bound.", "°C": [200, 300, 400], "forward": {"rev-vdW-DF2_zero_point_change_to_the_top_eV": -0.14, "rev-vdW-DF2_prefactor_over_the_top_at_300_°C_per_s": "4.9e+12", "log10_rate_constant_per_s": {"rev-vdW-DF2": [0.2, 2.4, 4.0], "r²SCAN+rVV10": [0.0, 2.2, 3.8], "optB88-vdW": [-0.6, 1.8, 3.5], "RPBE": [-2.0, 0.6, 2.4], "range": [2.2, 1.8, 1.6], "range_without_RPBE": [0.8, 0.6, 0.5]}}, "backward": {"rev-vdW-DF2_zero_point_change_to_the_top_eV": -0.13, "rev-vdW-DF2_prefactor_over_the_top_at_300_°C_per_s": "1.7e+12", "log10_rate_constant_per_s": {"rev-vdW-DF2": [-6.2, -3.0, -0.7], "r²SCAN+rVV10": [-6.8, -3.4, -1.1], "optB88-vdW": [-6.4, -3.1, -0.8], "RPBE": [-10.6, -6.6, -3.8], "range": [4.4, 3.6, 3.1], "range_without_RPBE": [0.6, 0.4, 0.4]}}}, "in_rev-vdW-DF2": {"apart": {"CH2CH(CH)O*": "C to 2 Rh; C to 1 Rh; O to 2 Rh", "O*": "O to 2 Rh", "CH2CH(C)O*": "C to 3 Rh; C to 1 Rh; O to 1 Rh", "OH*": "O to 2 Rh"}, "along_the_path": {"before": {"eV_against_the_top_on_the_structures_mesh": -0.69, "parting_C1–H2_Å": 1.11, "forming_H2–O9_Å": 2.44, "bonded": "C to 2 Rh; C to 1 Rh; O to 2 Rh (×2)"}, "top": {"eV_against_the_top_on_the_structures_mesh": 0.0, "parting_C1–H2_Å": 1.36, "forming_H2–O9_Å": 1.27, "bonded": "C to 2 Rh; C to 1 Rh; O to 2 Rh (×2)"}, "after": {"eV_against_the_top_on_the_structures_mesh": -0.61, "parting_C1–H2_Å": 2.44, "forming_H2–O9_Å": 0.98, "bonded": "C to 2 Rh; C to 1 Rh; O to 2 Rh (×2)"}}, "at_the_top": {"bonds_to_the_slab_Å": {"C1–Rh(s)": [1.96, 1.99], "C5–Rh(s)": [2.09], "O8–Rh(s)": [2.06, 2.11], "O9–Rh(s)": [1.98, 2.02]}, "own_bonds_Å": {"C1–H2": 1.36, "C1–C3": 1.5, "C3–H4": 1.11, "C3–C5": 1.52, "C5–H6": 1.1, "C5–H7": 1.1, "C3–O8": 1.46}, "bader_charge_e": -1.3, "bader_charges_e": {"C1": -0.38, "H2": 0.39, "C3": 0.45, "H4": 0.03, "C5": -0.12, "H6": 0.01, "H7": 0.02, "O8": -0.89, "O9": -0.81}, "work_function_eV": {"clean": 5.15, "with_it": 4.97}, "d_band_centre_of_the_bonded_atoms_when_clean_eV": -1.75, "largest_move_of_a_slab_atom_Å": 0.13, "wavenumbers_cm-1": "1539i 174 231 278 317 335 380 433 456 490 509 591 667 670 787 916 1003 1025 1036 1076 1200 1213 1257 1364 2847 2921 2979", "structure_Å": "C1 0.00 0.00 0.59; H2 1.11 -0.74 0.87; C3 -0.57 1.15 1.37; H4 -0.83 0.84 2.40; C5 0.38 2.34 1.38; H6 1.33 2.07 1.87; H7 -0.08 3.19 1.91; O8 -1.82 1.57 0.75; O9 2.01 -1.61 0.68; Rh(s) 0.39 0.31 -1.34; Rh(s) -1.10 -1.50 -0.02; Rh(s) 0.76 2.87 -0.61; Rh(s) -1.68 2.00 -1.31; Rh(s) -3.16 0.19 0.03; Rh(s) 2.47 -1.39 -1.28; Rh(s) 1.01 -3.19 0.02"}}, "run_times": ["a search for a fragment's poses with the learned potential PET-MAD (80 atoms): 402 s on 16 vCPUs (AMD EPYC).", "a search for a step's saddles with the learned potential PET-MAD (81 atoms): 1,689 s on 16 vCPUs (AMD EPYC).", "rev-vdW-DF2 search for a saddle and its ends in our DFT code, with the learned potential PET-MAD choosing the steps (81 atoms): 610 s on 16 vCPUs (AMD EPYC).", "rev-vdW-DF2 relaxation of a slab in our DFT code (72 atoms): 34 s on 16 vCPUs (AMD EPYC).", "rev-vdW-DF2 single point on a slab in our DFT code, with a search for lower electronic states, 3 runs (72 to 81 atoms): 25 to 363 s each on 16 vCPUs (AMD EPYC).", "r²SCAN+rVV10 single point on a slab in our DFT code, with a search for lower electronic states, 2 runs (72 to 81 atoms): 122 to 634 s each on 16 vCPUs (AMD EPYC, Intel Xeon).", "optB88-vdW single point on a slab in our DFT code, with a search for lower electronic states, 2 runs (72 to 81 atoms): 38 to 329 s each on 16 vCPUs (AMD EPYC, Intel Xeon).", "RPBE single point on a slab in our DFT code, with a search for lower electronic states, 2 runs (72 to 81 atoms): 29 to 69 s each on 16 vCPUs (AMD EPYC, Intel Xeon).", "searches for saddles and their ends with a learned potential, and not DFT (81 atoms): 20 s on one shared H100.", "rev-vdW-DF2 force constants of an adsorbate by finite differences in our DFT code, 2 runs (81 atoms): 402 to 737 s each on 16 vCPUs (AMD EPYC, Intel Xeon)."]}